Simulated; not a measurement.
{"formula": "Sn4SF6", "space_group": "Cmc2_1", "property": "refractive index and optical absorption", "method": {"name": "r²SCAN+rVV10 by independent particles, moved to HSE06's gap, without excitons, local fields, phonons or spin–orbit coupling", "program": "dft", "known_error": "In our tests on 54 crystals with direct gaps over 1.2 eV, it missed the refractive index measured below the gap by 3% on average, while Abbe numbers were about a quarter too high, and absorption near the edge was often only half the measured."}, "notes": ["Local fields would lower the index and the absorption most for light polarised perpendicular to its layers. In our tests on four layered semiconductors, that index less the one within the layers was 0.2 to 0.6 too high, so a large birefringence may be half the real one, and a small one many times too small or of the wrong sign.", "The onsets share the error of HSE06's gap. In our tests on 150 semiconductors to which it gave 1 to 4 eV, HSE06 missed the measured gap by 0.3 eV on average, and was up to about 1 eV too narrow in ionic ones.", "The remaining notes are on the crystal's structure and ground state.", "The gap of a halide in r²SCAN+rVV10 is typically 25 to 35% too narrow, by our tests."], "caution": "Some of these results are doubtful; see the notes after them.", "values": {"refractive_index_at_long_wavelengths": 2.08, "electronic_permittivity": 4.31, "refractive_index_at_589_nm": 2.19, "refractive_index_at_589_nm_by_polarisation": {"along a": 2.13, "along b": 2.21, "along c": 2.23}, "birefringence_at_long_wavelengths": 0.081, "birefringence_at_589_nm": 0.102, "abbe_number": 12, "onset_of_direct_absorption_at_1_per_μm_eV": 3.21, "onset_above_band_gap_eV": 0.02, "onset_of_direct_absorption_at_10_per_μm_eV": 3.89, "direct_absorption_at_589_nm_per_μm": 0, "efficiency_of_an_ideal_solar_cell_0.5_μm_thick_by_direct_absorption_percent": 2.7}, "structure": {"cell": {"a": 8.444, "b": 12.24, "c": 8.671}, "sites": [["Sn", "4a", 0, 0.1535, 0], ["Sn", "4a", 0, 0.3185, 0.4249], ["Sn", "8b", 0.226, 0.4211, 0.893], ["S", "4a", 0, 0.3401, 0.1306], ["F", "4a", 0, 0.1447, 0.4487], ["F", "4a", 0, 0.3801, 0.7823], ["F", "8b", 0.1778, 0.1, 0.1661], ["F", "8b", 0.2479, 0.2486, 0.8909]], "relaxed_in": "r²SCAN+rVV10", "starting_structure": "a calculated one from the Materials Project"}, "ground_state": {"method": "r²SCAN+rVV10", "program": "dft", "energy_above_hull_meV_per_atom": 70, "magnetic_order": "none"}, "notes_on_the_results": {"notes": ["Every transition is moved up by 0.55 eV, which makes the least direct gap 3.18 eV, as in HSE06. That is also its band gap.", "The transition across r²SCAN+rVV10's least direct gap, at Γ, is weak: its Kane energy 2|p|²/m is 0.63 eV, as a mean over polarisations (0.00 along a, 1.9 along b and 0.00 along c). The first transition at that point whose mean Kane energy is 1 eV or more lies 0.76 eV higher.", "Some polarisation reaches 1 per μm at 3.18 eV, and at 3.37 eV all of them do, a spread of 0.19 eV. By axis, it is first reached at 3.37 eV along a, 3.18 eV along b and 3.23 eV along c.", "Up to 10 eV, the mean ε₂, smoothed by 0.1 eV, has a peak of 7.3 at 5.4 eV.", "Sunlight (AM1.5G) offers 1.1 mA/cm² above the band gap of 3.18 eV, of which a film 500 nm thick on a mirror, with no reflection at its front, absorbs 1.0. With only the radiative loss of a perfect absorber with that gap, a film's efficiency would be 2.7%.", "Spin–orbit coupling, which is left out, narrows the least direct gap by 0.08 eV, and may move the onsets by as much.", "The remaining notes are on the crystal's structure and ground state.", "Another structure of this formula, one from the Materials Project in space group R3, lies 12 meV per atom below the crystal."]}, "run_times": {"this_property": ["HSE06 single point with band energies (22 atoms, 3×3×3 k-mesh, bands at 4 k-points): 95 s on 16 vCPUs (Intel Xeon).", "r²SCAN+rVV10 single point with independent-particle optics (22 atoms, 48 k-points, 190 bands, k·p interpolation between the k-points): 4.6 min on 4 vCPUs (Intel Xeon).", "r²SCAN+rVV10 single point with independent-particle optics (22 atoms, 48 k-points, 1 k-point for the optics, 41 empty bands): 2.8 min on 4 vCPUs (Intel Xeon).", "Together these used 55 vCPU-minutes."]}}